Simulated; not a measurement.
{"formula": "Eu2Au3Al4Si2", "space_group": "Cmmm", "property": "magnetic ground state among collinear orders", "method": {"name": "r²SCAN", "program": "dft", "known_error": "On compounds whose moments are Eu's in our tests, it told rightly whether a magnet has a net moment or is an antiferromagnet in 40 of 65, gave a net moment to 25 of the 51 antiferromagnets, and gave moments to all 6 that have no magnetic order. Its competing phases and elements may have used any of our builds. Put on one zero, their energies agreed within 0.13 meV per atom in nine of ten, but about one magnetic run in fifty ended in another state."}, "notes": ["The moments are spins alone, and a site's is that within a sphere whose radius is about 0.4 of its atom's shortest bond.", "The values with spin–orbit coupling rest on a further run, with no atom moved and the spins started along c. All the others leave it out.", "r²SCAN puts Eu's filled 4f levels too high, which narrows the gap of a compound of divalent Eu or closes it, and its volume can be 5% too small.", "r²SCAN can choose the wrong magnetic order in a metal."], "caution": "Some of these results are doubtful; see the notes after them.", "values": {"magnetic_order": "antiferromagnetic", "kind_of_order_is_decided_in_this_method": true, "net_moment_μB_per_formula_unit": 0.0, "site_moments_μB": {"Eu": [6.76, -6.76]}, "with_spin_orbit": {"sizes_of_spin_moments_μB": {"Eu": 6.72}}, "without_it_on_the_same_k_points": {"sizes_of_spin_moments_μB": {"Eu": 6.76}}, "list_of_orders": [{"order": "the ground state's order (spins opposed in half of the Eu–Eu pairs at 4.11 Å, all at 4.33 Å and all at 8.60 Å)", "energy_meV_per_magnetic_atom": -17.6}, {"order": "spins opposed in half of the Eu–Eu pairs at 4.11 Å, all at 4.33 Å and none at 8.60 Å", "energy_meV_per_magnetic_atom": -16.2}, {"order": "spins opposed in half of the Eu–Eu pairs at 4.11 Å, none at 4.33 Å and none at 8.60 Å", "energy_meV_per_magnetic_atom": -10.9}, {"order": "spins opposed in half of the Eu–Eu pairs at 4.11 Å, none at 4.33 Å and all at 8.60 Å", "energy_meV_per_magnetic_atom": -9.8}, {"order": "spins opposed in all of the Eu–Eu pairs at 4.11 Å, all at 4.33 Å and none at 8.60 Å", "energy_meV_per_magnetic_atom": -8.1}, {"order": "parallel spins", "energy_meV_per_magnetic_atom": 0}]}, "structure": {"cell": {"a": 4.181, "b": 24.26, "c": 4.325}, "sites": [["Eu", "4i", 0, 0.1773, 0], ["Au", "2a", 0, 0, 0], ["Au", "4j", 0, 0.3773, 0.5], ["Al", "4i", 0, 0.4375, 0], ["Al", "4j", 0, 0.0603, 0.5], ["Si", "4j", 0, 0.2755, 0.5]], "relaxed_in": "r²SCAN", "starting_structure": "a calculated one, made by putting other elements into a structure from the Materials Project or the Crystallography Open Database and relaxing it with the learned potential PET-OMat"}, "ground_state": {"method": "r²SCAN", "program": "dft", "energy_above_hull_meV_per_atom": 0}, "notes_on_the_results": {"notes": ["By their coarse meshes of k-points, the list's energies can be several meV off.", "Spins are opposed in half of the Eu–Eu pairs at 4.10 Å and in all at 4.18 Å. The spins form (111) layers 1.1 to 1.9 Å apart, two up and two down.", "This is the lowest state found from 12 collinear starts. The list's distances and energies, per Eu, are from rougher runs with fewer k-points, on the structure relaxed from parallel spins. With the two compared states relaxed and with the full k-points, this state lies 17.0 meV per Eu below parallel spins. The list leaves out further states, from −8.1 up.", "Spin–orbit coupling takes the ground state's density of states at the Fermi level from 0.50 to 0.63 per eV per atom."]}}